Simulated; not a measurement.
{"formula": "Ni5(PO4)4", "space_group": "P-1", "property": "electric field gradients and quadrupole couplings", "method": {"name": "r²SCAN+U (U = 2.4 eV on Ni)", "program": "our DFT code", "known_error": "In our tests on 74 crystals, none a known magnet or with a U, 83 quadrupole couplings lay typically 10% from the measured ones, but small ones can be far off, and in four salts with nearly degenerate d orbitals Fe's Mössbauer splittings were mostly 1.6 to 3 times too large."}, "notes": ["The gradients are for atoms at rest. Vzz is the tensor's principal value of largest size. A coupling is the size of eQVzz/h, for the isotope's tabulated quadrupole moment Q (Stone, IAEA, INDC(NDS)-0833, 2021). A site's number counts its element's sites in the structure's order.", "The gradients are those of the magnetic state, whose order, uneven filling of the orbitals or slight distortion can give a site a gradient or an asymmetry that the structure's symmetry forbids. Where it makes a site's atoms differ, the largest is given. An NQR line leaves out the hyperfine field of that order, which would split it.", "The remaining notes are on the crystal's structure and ground state.", "In our tests on oxides of divalent Mn or Ni, the gap in r²SCAN with a U was mostly too narrow, by up to 1.8 eV.", "r²SCAN+U can choose the wrong magnetic order, or give one to a crystal that really has none."], "caution": "Some of these results are doubtful; see the notes after them.", "structure": {"cell": {"a": 4.949, "b": 7.874, "c": 8.023, "alpha": 110.94, "beta": 91.7, "gamma": 100.18}, "sites": [["Ni", "1a", 0, 0, 0], ["Ni", "2i", 0.1018, 0.2401, 0.7641], ["Ni", "2i", 0.3506, 0.5883, 0.3191], ["P", "2i", 0.1512, 0.2073, 0.4283], ["P", "2i", 0.3765, 0.7009, 0.9712], ["O", "2i", 0.0825, 0.0268, 0.2666], ["O", "2i", 0.088, 0.7552, 0.4477], ["O", "2i", 0.2177, 0.6704, 0.1267], ["O", "2i", 0.253, 0.8285, 0.9044], ["O", "2i", 0.2646, 0.37, 0.3798], ["O", "2i", 0.3107, 0.2192, 0.9625], ["O", "2i", 0.353, 0.1836, 0.5722], ["O", "2i", 0.3486, 0.5064, 0.8234]], "relaxed_in": "r²SCAN+U (U = 2.4 eV on Ni)", "starting_structure": "a calculated one from the Materials Project"}, "values": {"sites": {"Ni1": {"Vzz_1e21_V_per_m2": -7.75, "asymmetry": 0.83, "isotope": "61Ni", "quadrupole_coupling_size_MHz": 30.4, "highest_NQR_line_MHz": 16.8}, "Ni2": {"Vzz_1e21_V_per_m2": -3.55, "asymmetry": 0.21, "isotope": "61Ni", "quadrupole_coupling_size_MHz": 13.9, "highest_NQR_line_MHz": 7.0}, "Ni3": {"Vzz_1e21_V_per_m2": 2.64, "asymmetry": 0.95, "isotope": "61Ni", "quadrupole_coupling_size_MHz": 10.3, "highest_NQR_line_MHz": 5.89}, "P1": {"Vzz_1e21_V_per_m2": 3.35, "asymmetry": 0.65}, "P2": {"Vzz_1e21_V_per_m2": -3.03, "asymmetry": 0.51}, "O1": {"Vzz_1e21_V_per_m2": 8.86, "asymmetry": 0.54, "Vzz_axis": "towards a neighbouring P", "isotope": "17O", "quadrupole_coupling_size_MHz": 5.48, "highest_NQR_line_MHz": 1.57}, "O2": {"Vzz_1e21_V_per_m2": -11.7, "asymmetry": 0.2, "Vzz_axis": "at 80° to its shortest bond (to P)", "isotope": "17O", "quadrupole_coupling_size_MHz": 7.22, "highest_NQR_line_MHz": 2.15}, "O3": {"Vzz_1e21_V_per_m2": -10.2, "asymmetry": 0.75, "Vzz_axis": "at 90° to its shortest bond (to P)", "isotope": "17O", "quadrupole_coupling_size_MHz": 6.29, "highest_NQR_line_MHz": 1.73}, "O4": {"Vzz_1e21_V_per_m2": 8.55, "asymmetry": 0.23, "Vzz_axis": "at 14° to its shortest bond (to P)", "isotope": "17O", "quadrupole_coupling_size_MHz": 5.3, "highest_NQR_line_MHz": 1.57}, "O5": {"Vzz_1e21_V_per_m2": 9.95, "asymmetry": 0.31, "Vzz_axis": "towards a neighbouring P", "isotope": "17O", "quadrupole_coupling_size_MHz": 6.16, "highest_NQR_line_MHz": 1.81}, "O6": {"Vzz_1e21_V_per_m2": -10.9, "asymmetry": 0.79, "Vzz_axis": "at 89° to its shortest bond (to P)", "isotope": "17O", "quadrupole_coupling_size_MHz": 6.72, "highest_NQR_line_MHz": 1.84}, "O7": {"Vzz_1e21_V_per_m2": -8.16, "asymmetry": 0.5, "Vzz_axis": "at 79° to its shortest bond (to P)", "isotope": "17O", "quadrupole_coupling_size_MHz": 5.05, "highest_NQR_line_MHz": 1.45}, "O8": {"Vzz_1e21_V_per_m2": 8.97, "asymmetry": 0.68, "Vzz_axis": "towards a neighbouring P", "isotope": "17O", "quadrupole_coupling_size_MHz": 5.55, "highest_NQR_line_MHz": 1.55}}}, "ground_state": {"method": "r²SCAN+U", "program": "our DFT code", "energy_above_hull_meV_per_atom": 76, "magnetic_order": "antiferromagnetic"}, "notes_on_the_results": {"notes": ["By Löwdin's projections, O2's p orbital along the axis of Vzz holds 1.86 electrons, and the two across it 1.60 each on average; O3's p orbital along the axis of Vzz holds 1.86 electrons, and the two across it 1.65 each on average; O6's p orbital along the axis of Vzz holds 1.86 electrons, and the two across it 1.63 each on average. These counts move charge from anions to cations, so they compare only between sites with like neighbours, and to about 0.03 electron. In our tests such counts followed large changes of a gradient, but not always those of about 10%.", "The gradient at Ni1, Ni2 and Ni3 is less sure than the known error says. In our repeats of gradients over 0.3 × 10²¹ V/m² that passed our other checks, our DFT code's and VASP's sizes differed by over a quarter at 17 of 48 sites of Ni and 12 of 44 of Ir, against 4% of all others.", "Where the asymmetry is near 1, Vzz's sign and axis say little.", "The remaining notes are on the crystal's structure and ground state.", "The electrons with a U may settle in several states, and this is the lowest that a search found in this cell."]}, "run_times": {"this_property": ["Our DFT code, r²SCAN+U single point with electric field gradients (50 atoms, 72 k-points, spin-polarised): 3.0 min on 16 vCPUs (AMD EPYC).", "Our DFT code, r²SCAN+U single point (50 atoms, 72 k-points, spin-polarised): 3.7 min on 16 vCPUs (AMD EPYC).", "Together these used 1.8 vCPU-hours."]}}